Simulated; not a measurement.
{"formula": "CuC6O4N8H4", "space_group": "P-1", "property": "one free layer's structure and bands, and the energy to peel it off the crystal", "method": {"name": "r²SCAN+rVV10, with HSE06 for the gap that is marked so", "program": "dft", "known_error": "Layers with moments or a Hubbard U are all but untested against measurement, and in our tests of r²SCAN+rVV10 on others its exfoliation energies lay within the wide scatter of measurements for three crystals and 35% under the one measurement for a fourth, the gaps of 11 monolayers were on average a fifth narrower than tunnelling spectra give on a substrate (which itself narrows them), and the ionisation energies of three dichalcogenides were within 0.15 eV of the usual values on a substrate, so that with the narrow gaps their affinities came out 0.4 to 0.6 eV too large, while wide-gap BN's ionisation energy was 1.5 eV too small. Those tests were all without HSE06."}, "notes": ["The gap is called direct or indirect in the zone of the layer's magnetic cell.", "The layer's values leave out spin–orbit coupling.", "The free layer keeps the order of spins that it has within the crystal, and no other was tried.", "The shortest contact between the crystal's layers is O–H.", "The layer was relaxed with about 14 Å of vacuum between its images, keeping its symmetry, and wasn't tested for distortions or unstable vibrations. Its cell is converged to about 0.3% by its stress, with any steps made between relaxations in fixed cells.", "The space group and the ground state are the bulk crystal's, as are the sizes of the errors in the later notes, though their warnings about the method hold for the layer too.", "The remaining notes are on the crystal's structure and ground state.", "Without a U, the gap in r²SCAN+rVV10 of a compound with moments on an open d shell can be several times too narrow.", "r²SCAN+rVV10 can choose the wrong magnetic order, or give one to a crystal that really has none."], "caution": "Some of these results are doubtful; see the notes after them.", "values": {"exfoliation_energy_meV_per_Å2": 29.9, "exfoliation_energy_meV_per_atom": 54, "layer_band_gap_eV": 1.55, "layer_gap_is_direct": true, "layer_valence_top_at": "Γ", "layer_conduction_bottom_at": "Γ", "layer_band_gap_hse06_eV": 3.54, "layer_ionisation_energy_eV": 7.47, "layer_electron_affinity_eV": 5.92, "layer_magnetic_order": "antiferromagnetic", "layer_thickness_between_outermost_nuclei_Å": 5.94, "layer_strain_when_freed_percent": {"least": -1.4, "greatest": 0.9}, "layer_spacing_in_the_crystal_Å": 5.93, "shortest_contact_between_layers_Å": 2.58}, "structure": {"free_layer": {"layer_group_in_its_standard_setting": "p-1", "cell": {"a": 6.281, "b": 13.339, "gamma": 101.24}, "columns": ["element", "x", "y", "height_Å", "moment_within_its_sphere_μB"], "atoms": [["Cu", 0.0, 0.0, 0.0, 0.66], ["Cu", 0.5, 0.5, 0.0, -0.66], ["C", 0.1733, 0.4846, -2.162, -0.01], ["C", 0.6733, 0.9846, -2.162, 0.01], ["C", 0.3675, 0.1769, -0.156, 0.0], ["C", 0.8675, 0.6769, -0.156, 0.0], ["C", 0.4643, 0.2795, -0.141, 0.0], ["C", 0.9643, 0.7795, -0.141, 0.0], ["C", 0.0357, 0.2205, 0.141, 0.0], ["C", 0.5357, 0.7205, 0.141, 0.0], ["C", 0.1325, 0.3231, 0.156, 0.0], ["C", 0.6325, 0.8231, 0.156, 0.0], ["C", 0.3267, 0.0154, 2.162, 0.01], ["C", 0.8267, 0.5154, 2.162, -0.01], ["O", 0.1651, 0.881, -2.969, 0.01], ["O", 0.6651, 0.381, -2.969, -0.01], ["O", 0.3051, 0.9604, -1.177, 0.0], ["O", 0.8051, 0.4603, -1.177, 0.0], ["O", 0.1949, 0.5396, 1.177, 0.0], ["O", 0.6949, 0.0396, 1.177, 0.0], ["O", 0.3349, 0.619, 2.969, -0.01], ["O", 0.8349, 0.119, 2.969, 0.01], ["N", 0.0193, 0.4392, -2.936, -0.01], ["N", 0.5193, 0.9392, -2.936, 0.01], ["N", 0.3202, 0.9264, -2.351, 0.0], ["N", 0.8202, 0.4264, -2.351, 0.0], ["N", 0.3251, 0.5251, -1.55, -0.03], ["N", 0.8251, 0.0251, -1.55, 0.03], ["N", 0.153, 0.1482, -0.013, 0.06], ["N", 0.653, 0.6482, -0.013, -0.06], ["N", 0.347, 0.3518, 0.013, -0.06], ["N", 0.847, 0.8518, 0.013, 0.06], ["N", 0.1749, 0.9749, 1.55, 0.03], ["N", 0.6749, 0.4749, 1.55, -0.03], ["N", 0.1798, 0.5736, 2.351, 0.0], ["N", 0.6798, 0.0736, 2.351, 0.0], ["N", 0.4807, 0.0608, 2.936, 0.01], ["N", 0.9807, 0.5608, 2.936, -0.01], ["H", 0.4606, 0.1172, -0.281, 0.0], ["H", 0.9606, 0.6172, -0.281, 0.0], ["H", 0.1372, 0.8054, -0.264, 0.0], ["H", 0.6372, 0.3054, -0.264, 0.0], ["H", 0.3628, 0.6946, 0.264, 0.0], ["H", 0.8628, 0.1946, 0.264, 0.0], ["H", 0.0394, 0.3828, 0.281, 0.0], ["H", 0.5394, 0.8828, 0.281, 0.0]], "relaxed_in": "r²SCAN+rVV10"}, "bulk_crystal": {"cell": {"a": 6.283, "b": 6.791, "c": 6.766, "alpha": 111.32, "beta": 102.53, "gamma": 104.42}, "sites": [["Cu", "1a", 0, 0, 0], ["C", "2i", 0.1714, 0.4228, 0.9679], ["C", "2i", 0.1738, 0.6256, 0.9633], ["C", "2i", 0.2136, 0.867, 0.6295], ["O", "2i", 0.3999, 0.3163, 0.5746], ["O", "2i", 0.4053, 0.169, 0.2316], ["N", "2i", 0.0018, 0.7012, 0.995], ["N", "2i", 0.1218, 0.9454, 0.7534], ["N", "2i", 0.2982, 0.7786, 0.4745], ["N", "2i", 0.4926, 0.236, 0.44], ["H", "2i", 0.3082, 0.3584, 0.939], ["H", "2i", 0.316, 0.7276, 0.9355]], "relaxed_in": "r²SCAN+rVV10", "starting_structure": "a measured one from the Crystallography Open Database"}}, "ground_state": {"method": "r²SCAN+rVV10", "program": "dft", "energy_above_hull_meV_per_atom": 574, "magnetic_order": "antiferromagnetic"}, "notes_on_the_results": {"notes": ["The layer changes its shape when it's freed, with atoms moving by up to 1.3 Å.", "Where the edges lie is less sure than the gap, since other valleys may come close.", "In HSE06, by the DFT code, at the same positions and without spin–orbit coupling, the layer's gap is 3.54 eV. The crystal's gap in HSE06 is 3.93 eV.", "The cell given is the layer's magnetic one, with 2 times the area of its chemical cell."]}, "run_times": {"this_property": ["r²SCAN+rVV10 single point, 12 runs (46 atoms, spin-polarised): from 16 s (40 k-points) to 29 s (8 k-points, cell with vacuum) on 16 vCPUs (AMD EPYC), summing to 4.1 min.", "r²SCAN+rVV10 relaxation in a fixed cell, 8 runs (46 atoms, spin-polarised): from 40 s (8 k-points, cell with vacuum, 6 steps) to 95 s (8 k-points, cell with vacuum, 16 steps) on 16 vCPUs, summing to 8.1 min.", "r²SCAN+rVV10 single point with band energies, 2 runs (46 atoms, 8 k-points, spin-polarised, cell with vacuum): 40 s (bands at 16 k-points) and 1.7 min (bands at 55 k-points) on 16 vCPUs (AMD EPYC).", "HSE06 single point with band energies (46 atoms, 4 k-points, bands at 1 k-point, spin-polarised, cell with vacuum): 54 s on 32 vCPUs (AMD EPYC).", "HSE06 single point with band energies (46 atoms, 18 k-points, bands at 2 k-points, spin-polarised): 78 s on 16 vCPUs (AMD EPYC).", "Together these used 4.7 vCPU-hours."]}}